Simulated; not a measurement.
{"formula": "LiAlMo2O8", "space_group": "P-1", "property": "effective masses", "method": {"name": "r²SCAN without spin–orbit coupling or phonons, as the bare bands' conductivity masses, averaged over each edge's carriers at 300 K", "program": "The DFT code and BoltzTraP2 26.3.1"}, "notes": ["A carrier's mass is the harmonic mean over directions.", "The distance to the next band is the least at one k-point, among the states within 0.1 eV of the edge.", "Coordinates of k are in the reciprocal axes of the conventional cell.", "The remaining notes are on the crystal's structure and ground state.", "In a wide-gap oxide of Ti, V, Nb, Ta, Mo or W, the gap in r²SCAN is typically 0 to 15% below the measured edge of absorption, by our tests."], "caution": "Some of these results are doubtful; see the notes after them.", "values": {"electron_mass_mₑ": 10, "electron_masses_by_direction_mₑ": {"at 17° from [11−1]": 5.8, "at 9° from [111]": 10, "at 11° from [1−10]": 41}, "electron_density_of_states_mass_mₑ": 10, "effective_density_of_conduction_states_at_300_K_per_cm3": 8e+20, "conduction_bottom_at": "near k = (0.38, 0.22, 0)", "distance_to_the_next_conduction_band_eV": 0.0, "hole_mass_mₑ": 12, "hole_masses_by_direction_mₑ": {"at 15° from the normal to the ab plane": 8.3, "at 24° from [11−1]": 12, "at 15° from b": 22}, "hole_density_of_states_mass_mₑ": 14, "effective_density_of_valence_states_at_300_K_per_cm3": 1.4e+21, "valence_top_at": "near k = (0.33, −0.52, 0.41)", "distance_to_the_next_valence_band_eV": 0.0}, "structure": {"cell": {"a": 6.626, "b": 7.024, "c": 7.184, "alpha": 90.93, "beta": 110.7, "gamma": 105.29}, "sites": [["Li", "2i", 0.2311, 0.0535, 0.2438], ["Al", "2i", 0.4089, 0.5995, 0.8243], ["Mo", "2i", 0.1776, 0.5322, 0.2855], ["Mo", "2i", 0.3328, 0.0771, 0.7893], ["O", "2i", 0.0912, 0.9854, 0.8361], ["O", "2i", 0.1202, 0.5536, 0.8433], ["O", "2i", 0.2514, 0.5396, 0.5477], ["O", "2i", 0.2498, 0.0762, 0.5356], ["O", "2i", 0.281, 0.774, 0.24], ["O", "2i", 0.3136, 0.3681, 0.2207], ["O", "2i", 0.4241, 0.3467, 0.8905], ["O", "2i", 0.4752, 0.8762, 0.8458]], "relaxed_in": "r²SCAN", "starting_structure": "a measured one from the Crystallography Open Database"}, "ground_state": {"method": "r²SCAN", "program": "dft", "energy_above_hull_meV_per_atom": 0, "magnetic_order": "none"}, "notes_on_the_results": {"on_the_method": {"known_error": "We have no test on bands as narrow as its electrons' and holes', whose masses depend strongly on the functional, and whose real carriers often hop as small polarons."}}, "run_times": {"this_property": ["r²SCAN single point with band energies, 5 runs (24 atoms, 36 k-points): from 10 s (bands at 54 k-points) to 21 s (bands at 320 k-points) on 16 vCPUs (AMD EPYC), summing to 80 s.", "r²SCAN single point with band energies (24 atoms, 36 k-points, bands at 2 k-points): 9 s on 4 vCPUs (AMD EPYC).", "BoltzTraP2, band interpolation and Boltzmann transport (24 atoms, 12 bands, 426 irreducible k-points): 11 s on 4 vCPUs (AMD EPYC).", "Together these used 23 vCPU-minutes."]}}